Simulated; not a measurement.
{"formula": "PaZrCo2", "space_group": "Amm2", "property": "orbital make-up of the electronic states", "method": {"name": "r²SCAN, with Löwdin's projections of the states", "program": "our DFT code", "known_error": "In our tests on 61 crystals, our DFT code and VASP agreed within 0.05 eV on a centre and 1 point on a share nine times in ten, but another choice of orbitals often changes a share by 10 to 60% of itself, and typically moves a centre by 0.1 eV, or by 0.3 for an early metal's d and 0.7 for a metal's p."}, "notes": ["Our DFT code projects the states on free atoms' orbitals, made orthogonal by Löwdin's method, and our own script averages over energy, so counts and shares are approximate.", "A shell's centre is the mean energy of the middle 80% of its filled states, over all its element's atoms, and its marks are the means around their 10% and 90% points. Its count includes its share of the bonds, so a formally empty shell has one too.", "Energies are from the Fermi level, and states are counted down to −12 eV, or −17 for Pa 6d and Zr 4d. A shell may have gaps between its marks, so its centre is a mean and needn't be a level. Weight in a distant band can pull a mark far out, and the centre too.", "In reality the 5f states of Pa are much changed by spin–orbit coupling and by correlation, which are left out, so their figures are only a rough guide.", "Densities of states are of both spins, and are converged to about 5%, except beside narrow peaks and in dips. Those at the Fermi level are averaged over about 0.1 eV, so beside a steep edge they take in its tail.", "The rest of the states lies in shells that aren't named, such as most elements' outer s, or in no orbital, as between the atoms. Most metals' empty p shells aren't projected on, so their neighbours' counts and shares take in part of that weight.", "The d shell of Pa is wide enough to take in part of the neighbours' states, so its weight in the filled states and at the Fermi level can be too high.", "The remaining notes are on the crystal's structure and ground state.", "Few compounds of Pa have been made, so a missing competing phase is likelier than usual.", "r²SCAN puts the magnetic metals Cr, Fe and Co too low in energy beside many of their compounds, so one that has been made can seem unstable, most of all where that element is among its competing phases.", "DFT can miss strong correlation in the 5f bands of protactinium, so the real states at the Fermi level may be quite different."], "caution": "The crystal's structure or ground state is in some doubt; see the notes after the results.", "values": {"filled_shells": {"Pa 6d": {"electrons_per_atom": 3.5, "centre_eV": -2.76, "lower_mark_eV": -4.3, "upper_mark_eV": -0.7}, "Pa 5f": {"electrons_per_atom": 1.7, "centre_eV": -1.53, "lower_mark_eV": -3.0, "upper_mark_eV": -0.3}, "Zr 4d": {"electrons_per_atom": 2.9, "centre_eV": -2.15, "lower_mark_eV": -3.9, "upper_mark_eV": -0.5}, "Co 3d": {"electrons_per_atom": 7.8, "centre_eV": -2.03, "lower_mark_eV": -3.3, "upper_mark_eV": -1.0}}, "states_at_the_fermi_level_per_eV_per_atom": 0.73, "mean_states_per_eV_per_atom_in_ranges_from_the_fermi_level": {"−1.5 to 0 eV": 1.28, "−0.3 to 0 eV": 0.66, "0 to 0.3 eV": 0.68, "0 to 1.5 eV": 1.39}, "shares_at_the_fermi_level_percent": {"Co 3d": 27, "Pa 5f": 22, "Pa 6d": 19, "Zr 4d": 17, "the rest": 16}, "states_at_the_fermi_level_per_eV_per_atom_of_its_element": {"Pa 6d": 0.54, "Pa 5f": 0.65, "Zr 4d": 0.49, "Co 3d": 0.39}}, "structure": {"cell": {"a": 3.977, "b": 3.402, "c": 10.124}, "sites": [["Pa", "2a", 0, 0, 0], ["Zr", "2b", 0.5, 0, 0.2736], ["Co", "2a", 0, 0, 0.7199], ["Co", "2b", 0.5, 0, 0.5387]], "relaxed_in": "r²SCAN", "starting_structure": "a calculated one from the Alexandria database"}, "ground_state": {"method": "r²SCAN", "program": "our DFT code", "energy_above_hull_meV_per_atom": 1, "magnetic_order": "antiferromagnetic", "kind_of_order_is_decided_in_this_method": false}, "notes_on_the_results": {"notes": ["Within 1.5 eV of the Fermi level the density of states, per eV and atom and averaged over about 0.1 eV, is highest (3.02) at the upper end of that range. Within 1.5 eV of the Fermi level it is lowest (0.61) at −0.20 eV.", "The remaining notes are on the crystal's structure and ground state.", "The magnetic order is undecided, since the lowest states are too close to rank with confidence. DFT often gives a metal weak moments that the real one lacks, so this one's may not be real."]}, "run_times": {"this_property": ["Our DFT code, r²SCAN single point with density of states (8 atoms, 378 k-points, 2,210-point k-mesh for the density of states, spin-polarised): 72 s on 16 vCPUs (AMD EPYC)."]}}